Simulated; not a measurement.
{"formula": "Cd2PAt", "space_group": "I-42d", "property": "relaxed structure and formation energy", "method": {"name": "r²SCAN+rVV10", "program": "our DFT code", "known_error": "On compounds with a large volume per atom in our tests, it missed measured formation enthalpies by 0.06 eV per atom and volumes by 1.7% on average."}, "notes": ["A learned potential took the relaxation's first steps, and DFT finished it. No distortion of lower symmetry was looked for, except any that an order of spins or orbitals brings, so the crystal may be unstable against one.", "The values with spin–orbit coupling rest on a further run, with no atom moved. All the others leave it out. In our tests on six compounds, our DFT code and VASP differed by 0.01 eV per atom on average in the coupling's effect on the formation energy.", "The hull is built from a list of measured and predicted phases of these elements, in the same method. Most of those were relaxed by a learned potential and then loosely by DFT, which in a few left the potential's cell as it was.", "Our list of phases has no other structure of this formula, so none was compared.", "Nearly all the compounds of At from which the hull is built are copies of like elements' compounds, so a missing competing phase is likelier than usual.", "Spin–orbit coupling, left out unless a result names it, is strong in At. In our r²SCAN tests it raised four astatides' formation energies by 0.2 eV per At atom, lowered KAtF₄'s by as much, and narrowed the astatides' gaps by up to 0.9 eV.", "Astatine has no stable isotope, so this crystal is radioactive.", "Its two gaps alone don't show whether spin–orbit coupling has inverted the bands.", "The gap in r²SCAN+rVV10 is typically 20 to 30% too narrow, by our tests.", "With spin–orbit coupling a gap in r²SCAN+rVV10 is usually too narrow, unless the bands are inverted, so it needn't be nearer the real one than the gap without."], "values": {"formation_energy_eV_per_atom": -0.28, "energy_above_hull_meV_per_atom": 3, "band_gap_eV": 1.11, "gap_is_direct": true, "least_direct_gap_eV": 1.11, "density_g_per_cm3": 5.93, "volume_Å3_per_atom": 32.61, "magnetic_order": "none", "formation_energy_with_spin_orbit_eV_per_atom": -0.234, "band_gap_with_spin_orbit_eV": 0.73, "least_direct_gap_with_spin_orbit_eV": 0.73, "dimensions_of_bonding": 3, "is_polar": false, "nearest_neighbours_Å": {"Cd–P": 2.47, "Cd–At": 3.15}, "neighbours": {"Cd": "2 P at 2.47 Å (132° apart) and 2 At at 3.15 Å [CdP₂At₂, with angles of 91, 106, 108 and 132°]", "P": "4 Cd at 2.47 Å", "At": "4 Cd at 3.15 Å"}, "shortest_distances_of_other_pairs_Å": {"Cd–Cd": 3.8}, "lowest_mixture_of_other_formulas": [{"formula": "Cd4P2At3", "space_group": "Pbca", "share_of_atoms": 0.75, "formation_energy_eV_per_atom": -0.343, "structure_is_by_analogy": true}, {"formula": "Cd3P2", "space_group": "P4_2/nmc", "share_of_atoms": 0.208, "formation_energy_eV_per_atom": -0.123, "structure_is_from": "the Materials Project"}, {"formula": "Cd", "share_of_atoms": 0.042}], "energy_above_that_mixture_meV_per_atom": 3}, "structure": {"cell": {"a": 6.437, "c": 12.591}, "sites": [["Cd", "8d", 0.1569, 0.25, 0.125], ["P", "4a", 0, 0, 0], ["At", "4b", 0, 0, 0.5]], "relaxed_in": "r²SCAN+rVV10", "before_relaxation": {"source": "a guess, made by putting other elements into another crystal's structure, with its cell estimated from like compounds, by learned potentials and a fit to DFT's volumes", "space_group": "I-42d", "cell": {"a": 6.466, "c": 12.729}, "sites": [["Cd", "8d", 0.1547, 0.25, 0.125], ["P", "4a", 0, 0, 0], ["At", "4b", 0, 0, 0.5]]}}, "notes_on_the_results": {"notes": ["The formation energy is relative to hcp Cd, black P (measured enthalpies usually start from red P or else from white P, which lies higher) and solid At₂ (a calculated form, as the solid has never been made).", "The relaxed crystal is itself among the listed phases, one built by analogy with a form of Cd₂PI.", "No moments survive from a start with parallel spins.", "The band gap is direct, at Γ."]}, "run_times": {"relaxation_and_ground_state": ["The learned potential PET-MAD, first guess at the structure, which DFT may not use (8 atoms): 10 s on 4 vCPUs (AMD EPYC).", "Our DFT code, r²SCAN+rVV10 single point, 3 runs (8 atoms): from 40 s (147 k-points) to 84 s (32 k-points, spin-polarised) on 4 vCPUs (Intel Xeon), summing to 2.8 min.", "Our DFT code, r²SCAN+rVV10 relaxation (8 atoms, 32 k-points, 8 steps): 3.4 min on 4 vCPUs (Intel Xeon).", "Our DFT code, r²SCAN+rVV10 single point with band energies, 2 runs (8 atoms, 32 k-points): 29 s (bands at 10 k-points) and 78 s (bands at 39 k-points) on 4 vCPUs (Intel Xeon).", "Our DFT code, r²SCAN+rVV10+SOC single point with band energies (8 atoms, 3×3×3 k-mesh, bands at 7 k-points): 92 s on 4 vCPUs (Intel Xeon).", "Our DFT code, r²SCAN+rVV10+SOC single point with band energies (8 atoms, 3×3×3 k-mesh, with a search for the band edges over many further k-points): 2.0 min on 16 vCPUs (Intel Xeon).", "Together these used 71 vCPU-minutes."]}}